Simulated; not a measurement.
{"formula": "Sr4MoO6", "space_group": "C2/c", "property": "surface energy and band edges", "of": {"face": "(0 0 1)", "terminations": ["half a plane of Sr, with 2 O at 0.33 Å beneath it as cut", "half a plane of Sr, with O at 0.71 Å beneath it as cut"]}, "method": {"name": "r²SCAN+U (U = 2.7 eV on Mo) on a slab", "program": "dft"}, "notes": ["The cut leaves half of one plane on each side, and a face that ends in a whole plane can have very different values.", "The cut breaks 25.2 Sr–O (2.47 to 2.88 Å) and 2.1 Mo–O (2.12 Å) bonds per nm², for the two new faces together.", "The slab's two sides differ, so its energy and stress are their means, and any pair of numbers is in the order of the terminations.", "With a U, the d or f electrons at a face may have several states, and no other was sought.", "The slab is bare and stoichiometric. A learned potential (PET-OMat) chose its cut.", "The remaining notes are on the crystal's structure and ground state.", "The gap in r²SCAN+U may be too narrow, but a U on Mo or W can also open a gap in a crystal that is really a metal.", "r²SCAN+U can choose the wrong magnetic order, or give one to a crystal that really has none.", "With a U, an order of the d orbitals can distort a crystal far more than it really does."], "caution": "Some of these results are doubtful; see the notes after them.", "structure": {"cell": {"a": 9.763, "b": 9.765, "c": 7.01, "beta": 90.74}, "sites": [["Sr", "4e", 0, 0.1109, 0.25], ["Sr", "4e", 0, 0.745, 0.25], ["Sr", "8f", 0.1823, 0.4289, 0.3886], ["Mo", "4c", 0.25, 0.25, 0], ["O", "8f", 0.0735, 0.3547, 0.0588], ["O", "8f", 0.135, 0.0826, 0.9301], ["O", "8f", 0.2415, 0.3184, 0.7127]], "relaxed_in": "r²SCAN+U (U = 2.7 eV on Mo)", "starting_structure": "a calculated one from the Alexandria database", "slab": {"atoms": 132, "thickness_A": 21.0, "surface_cell": {"a": 9.76, "b": 9.77, "gamma": 90.0}}}, "values": {"mean_surface_energy_J_per_m2": null, "ionisation_energy_eV": null, "electron_affinity_eV": null}, "ground_state": {"method": "r²SCAN+U", "program": "dft", "energy_above_hull_meV_per_atom": 27, "magnetic_order": "antiferromagnetic"}, "notes_on_the_results": {"notes": ["As cut, the slab has an electric field inside, from a polar cut or from charge that passes between its sides, and it wasn't relaxed. Another termination of this face needn't have one. Such a field tilts a slab's levels, and makes its energy depend on its thickness. So its figures are unreliable, and none is given as a value.", "The remaining notes are on the crystal's structure and ground state.", "The crystal's relaxation began in space group R-3c with 22 atoms in the primitive cell, and didn't keep that symmetry."], "on_the_method": {"known_error": "None applies, since it gives no value."}}, "run_times": {"this_property": ["The learned potential PET-OMat, first guess at the structure, which DFT may not use (44 atoms): 8 s on 4 vCPUs (AMD EPYC).", "The learned potential PET-OMat, screening and relaxations of candidate slabs, 6 runs: from 10 s (at most 96 atoms) to 8.6 min (at most 200 atoms, 9 faces) on 16 vCPUs (AMD EPYC), summing to 20 min.", "r²SCAN+U relaxation in a fixed cell, 9 runs (spin-polarised): from 99 s (44 atoms, 24 k-points, 6 steps) to 19 min (132 atoms, 4 k-points, cell with vacuum, 9 steps) on 16 vCPUs (AMD EPYC), summing to 68 min.", "r²SCAN+U relaxation in a fixed cell (220 atoms, 4 k-points, spin-polarised, cell with vacuum, 6 steps): 9.5 min on 32 vCPUs (AMD EPYC).", "r²SCAN+U single point, 16 runs (spin-polarised): from 14 s (44 atoms, 36 k-points) to 18 min (132 atoms, 9 k-points, cell with vacuum) on 16 vCPUs (AMD EPYC), summing to 65 min.", "r²SCAN+U single point with band energies, 4 runs (spin-polarised): from 9 s (44 atoms, 12 k-points, bands at 1 k-point) to 22 min (220 atoms, 4 k-points, bands at 14 k-points, cell with vacuum) on 16 vCPUs (AMD EPYC), summing to 43 min.", "HSE06 single point with band energies, 2 runs (44 atoms, 12 k-points, bands at 2 k-points, spin-polarised): 74 to 78 s each on 32 vCPUs (AMD EPYC).", "PBEsol+U single point, 2 runs (44 atoms, 4 k-points, spin-polarised): 26 s each on 4 vCPUs (AMD EPYC).", "PBEsol+U search for the lowest filling of the orbitals (44 atoms, 4 k-points, spin-polarised, light settings): 5.9 min on 4 vCPUs (AMD EPYC).", "HSE06 single point (132 atoms, 2 k-points, spin-polarised, cell with vacuum): 3.4 h on 32 vCPUs (Intel Xeon).", "HSE06 single point, unfinished (88 atoms, 4 k-points, spin-polarised, cell with vacuum): 20 h on 32 vCPUs (AMD EPYC).", "Together these used 807 vCPU-hours.", "These runs were for 5 cuts of its faces together."]}}